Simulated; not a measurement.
{"formula": "C16H15N3O6", "space_group": "P1", "property": "Bader charges", "method": {"name": "r²SCAN+rVV10, with Bader's analysis of the density", "program": "our DFT code", "known_error": "In our tests on over 100 crystals, our DFT code's and VASP's mean charges of an element differed by 0.01 e in the median, and by about 0.3 e at most, in perchlorates, where our DFT code's match a calculation with all the electrons."}, "notes": ["Sites are numbered by element in the order of the structure's list, and are given only where an element's atoms differ by 0.05 e or more.", "A Bader charge is not an oxidation state: in a salt it's usually smaller, and in an alloy it also counts how the atoms share the space.", "Our own script averages the atoms' charges, and gives any maximum of the density on a bond between two like atoms of a non-metal or metalloid to those atoms."], "caution": "The crystal's structure or ground state is in some doubt; see the notes after the results.", "values": {"mean_charges_e": {"C": 0.35, "H": 0.18, "O": -0.98, "N": -0.78}, "charges_of_unlike_sites_e": {"C1": 0.01, "C2": 0.65, "C3": 0.33, "C4": 1.44, "C5": 0.31, "C6": -0.01, "C7": -0.02, "C8": 0.0, "C9": 0.55, "C10": 1.44, "C11": -0.01, "C12": -0.04, "C13": 0.01, "C14": 0.0, "C15": 0.35, "C16": 0.51, "H1": 0.14, "H2": 0.06, "H3": 0.51, "H4": 0.63, "H5": 0.06, "H6": 0.1, "H7": 0.12, "H8": 0.61, "H9": 0.09, "H10": 0.02, "H11": 0.09, "H12": 0.02, "H13": 0.12, "H14": 0.03, "H15": 0.08, "O1": -1.18, "O2": -0.54, "O3": -1.23, "O4": -0.54, "O5": -1.18, "O6": -1.21, "N1": -1.3, "N2": 0.24, "N3": -1.28}, "mean_basin_volumes_Å3": {"C": 8.6, "H": 4.9, "O": 15.9, "N": 10.3}}, "structure": {"cell": {"a": 4.638, "b": 7.862, "c": 9.889, "alpha": 81.68, "beta": 82.4, "gamma": 75.78}, "sites": [["C", "1a", 0, 0, 0], ["C", "1a", -0.0025, 0.7319, 0.1658], ["C", "1a", 0.0846, 0.8967, 0.1216], ["C", "1a", 0.4848, 0.851, 0.7382], ["C", "1a", 0.501, 0.1203, 0.5812], ["C", "1a", 0.5193, 0.5665, 0.8857], ["C", "1a", 0.5882, 0.7309, 0.8597], ["C", "1a", 0.6154, 0.4529, 0.0009], ["C", "1a", 0.7336, 0.0621, 0.4626], ["C", "1a", 0.7575, 0.0616, 0.7896], ["C", "1a", 0.7513, 0.7839, 0.9501], ["C", "1a", 0.7712, 0.5038, 0.0922], ["C", "1a", 0.8331, 0.9484, 0.9164], ["C", "1a", 0.8372, 0.6719, 0.0715], ["C", "1a", 0.9575, 0.5027, 0.3735], ["C", "1a", 0.9778, 0.5291, 0.5209], ["H", "1a", 0.0686, 0.1232, 0.9715], ["H", "1a", 0.0998, 0.3749, 0.3498], ["H", "1a", 0.1975, 0.6978, 0.3349], ["H", "1a", 0.2666, 0.6382, 0.5878], ["H", "1a", 0.2814, 0.1094, 0.5622], ["H", "1a", 0.3956, 0.5267, 0.815], ["H", "1a", 0.4924, 0.2559, 0.5958], ["H", "1a", 0.5396, 0.141, 0.2923], ["H", "1a", 0.5669, 0.3232, 0.0202], ["H", "1a", 0.7362, 0.9266, 0.4472], ["H", "1a", 0.7272, 0.505, 0.3603], ["H", "1a", 0.8137, 0.649, 0.5464], ["H", "1a", 0.8442, 0.4087, 0.1782], ["H", "1a", 0.955, 0.0632, 0.4879], ["H", "1a", 0.923, 0.4169, 0.5896], ["O", "1a", 0.2729, 0.5446, 0.5322], ["O", "1a", 0.305, 0.1147, 0.1588], ["O", "1a", 0.3197, 0.817, 0.663], ["O", "1a", 0.3559, 0.8801, 0.3055], ["O", "1a", 0.6788, 0.1783, 0.3406], ["O", "1a", 0.8417, 0.1984, 0.7537], ["N", "1a", 0.0628, 0.6454, 0.287], ["N", "1a", 0.2541, 0.9666, 0.199], ["N", "1a", 0.5782, 0.0075, 0.7089]], "relaxed_in": "r²SCAN+rVV10", "starting_structure": "a measured one from the Crystallography Open Database"}, "ground_state": {"method": "r²SCAN+rVV10", "program": "our DFT code", "energy_above_hull_meV_per_atom": 278, "magnetic_order": "none"}, "notes_on_the_results": {"notes": ["The remaining notes are on the crystal's structure and ground state.", "In our tests on crystals of molecules, so narrow a gap in r²SCAN+rVV10 was typically 25 to 40% narrower than HSE06's, which may itself be too narrow."]}, "run_times": {"this_property": ["Our DFT code, r²SCAN+rVV10 single point with Bader charges (40 atoms, 120 k-points): 31 s on 16 vCPUs (AMD EPYC)."]}}